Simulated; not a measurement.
{"title": "SbH₃(g) → SbH₂* + H*, at two bonded surface atoms (bare Ga and bare P) on GaP(110)", "sort": "dissociative adsorption", "process": "epitaxy on GaP from the vapour, or its doping, pretreatment or contamination", "equation": "SbH₃(g) → SbH₂* + H*", "surface": "GaP(110): unreconstructed, and the face of cleavage rather than the usual one of growth. It is clean. The site is two bonded surface atoms (Ga and P), which are bare. In the equation, * marks a group on the surface.", "molecules": ["stibine"], "series": [{"series": "dissociative adsorption, as the reaction changes (crystal: GaP; face: (110); cover of the other sites: none; at two bonded surface atoms (bare Ga and bare P))", "what_changes": "the reaction", "here": "SbH₃(g) → SbH₂* + H*"}, {"series": "dissociative adsorption, as the crystal changes (reaction: SbH₃(g) → SbH₂* + H*; face: (110); cover of the other sites: none; site: two bonded surface atoms)", "what_changes": "the crystal", "here": "GaP, at two bonded surface atoms (bare Ga and bare P)"}], "method": {"slab": "The slab has 5 atomic layers, and was built at the bulk's r²SCAN+rVV10 lattice constants. Its lowest layer is held, as is the underside's ending of H. The top's reconstruction and cover were chosen, and weren't tested against others. For this record DFT relaxed all but the 24 held atoms of the slab's 72 (Ga₃₀P₃₀H₁₂), in a periodic cell of 11.53 by 10.87 Å at 90° (1.25 nm²) that is 25 Å high. Any DFT that went into making the slab beforehand, as for its lattice constants, was done in our DFT code, another plane-wave PAW code.", "dft": "Plane-wave PAW DFT in VASP 6.6.1, with a cutoff of 500 eV, a 2×2 mesh of k-points shifted from Γ by 0.5 and 0.5 of a step, Gaussian smearing of 0.02 eV and a dipole correction. Each gas is one molecule in a box, at the same cutoff. The PAW datasets are VASP's Ga_d, H_GW, P_h and Sb_GW, whose projectors are applied in real space on slabs. Structures were converged on r²SCAN+rVV10's own forces, to 0.03 eV/Å unless a doubt says otherwise, by our optimiser, in which a learned potential only chooses the next point. Each energy is then a single point from a fresh start, with its total moment held at a whole number. Where a closed shell on a slab had orbitals that polarise easily, or a narrow gap, a start with opposed moments was tried too, and a triplet if that won, if the gap was narrow or, in r²SCAN+rVV10, if one atom had filled and empty levels close together. A molecule with a small gap was tried at other total moments. Other methods began from r²SCAN+rVV10's moments, and on a slab kept an open shell's total. The lowest state is given, and that search can miss a lower one. The values in HSE06-D3(BJ), rev-vdW-DF2 and RPBE are such single points on r²SCAN+rVV10's structures, and not those methods' own minima or saddles. RPBE has no dispersion term, so can put a state that dispersion binds, as it does a large adsorbed molecule, far too high. Short launches in RPBE start each run, seed its spins, and print the charges of r²SCAN+rVV10's orbitals, which they then hold still. Their energies and forces, of which VASP can warn, aren't used.", "search": "Paths were searched with the potential PET-MAD (PET-MAD-S 1.6, learned from r²SCAN without spin), with D3(BJ) added. From 2 choices of reacting atoms it relaxed 106 poses with the bonds half made, tried to climb from 17 of them to saddles, and drove the bonds from 10 other starts, and found 18 paths, repeats included. The choices were of these sorts: SbH₂ goes to the Ga atom and H to the P atom; SbH₂ goes to the P atom and H to the Ga atom. 5 of the lowest paths were then tried in DFT. The record gives one that runs downhill from the gas if there is one, and otherwise the lowest, preferring those without side reactions. Each saddle has a negative curvature in DFT, and was followed down on both sides. A lower path, or another reaction altogether, may exist. Any barrier between the gas and the path's start wasn't searched for in DFT.", "zero_point_terms": "They are harmonic, from the vibrations of 10 atoms at and around the reacting bonds, with all the others held. Each is for r²SCAN+rVV10's own states, and needn't suit a method whose value is between others. DFT's are from central differences of 0.03 Å, which soften the turning of an X–H, so that a free H₂'s or HF's reads up to about 200i cm⁻¹. "}, "known_errors": ["This sort of step missed our check against measurements. Against 3 measured activation energies of hydrides' and HCl's sticking on Si(001) and Ge(001), with zero-point terms added and the lowest of our mechanisms for each, r²SCAN+rVV10 was off by 0.33 eV on average (98% of their mean size), and too low in each. On the same structures the error was 0.26 eV (77%) in HSE06-D3(BJ), 0.21 eV (62%) in rev-vdW-DF2, 0.19 eV (57%) in RPBE. An apparent activation energy of sticking is only a rough measure of the saddle's energy from the gas. These checks, and any counts of repeated searches, are from calculations in our DFT code, another code. On our DFT code's structures for 81 cases, VASP's barriers and energies differed from that code's by a mean 0.016 eV in r²SCAN+rVV10 (1.4% of their mean size), by 0.009 eV or less in HSE06-D3(BJ) and RPBE (under 1%), and by 0.031 eV in rev-vdW-DF2 (3%). In the 38 quickest of 64 cases that were repeated whole, r²SCAN+rVV10's values differed by a median 0.013 eV (1%). But three of those searches ended with another path or site, and had values up to fourfold, or 1.5 eV, apart.", "In 94 random steps of this kind, a second search with two to four times the tries found a path more than 0.1 eV lower, or one with no barrier, in 6, where barriers averaged 1.0 eV. Six slower ones hadn't ended, and neither search can find a mechanism that wasn't among its routes.", "In our DFT code, a finer k-mesh moved barriers and reaction energies by under 0.01 eV on average (under 1%), and by 0.17 eV at most.", "Energies are electronic ones, extrapolated to no smearing, with no zero-point, thermal or entropy terms and no spin–orbit coupling. They hold for this slab and coverage, and the slab's size wasn't varied for this case."], "reacting_bonds": {"site_and_mechanism": "SbH₂ goes to the Ga atom and H to the P atom", "bonds_to_form": ["Sb73–Ga5", "H74–P2"], "bonds_to_break": ["Sb73–H74"]}, "outcome": "One saddle was found on the path.", "values": [{"quantity": "barrier", "definition": "The energy of the saddle less that of the path's start.", "eV": {"r²SCAN+rVV10": 1.03, "HSE06-D3(BJ)": 1.08, "rev-vdW-DF2": 0.98, "RPBE": 0.98}, "agreement": "The slab's 3 methods with dispersion span 0.10 eV, or 10% of r²SCAN+rVV10's value.", "zero_point_term_to_add_eV": {"r²SCAN+rVV10": -0.09}}, {"quantity": "saddle's energy from the gas", "definition": "The energy of the saddle less that of the reactants apart. It's negative where the saddle lies below the gas's level.", "eV": {"r²SCAN+rVV10": 0.3, "HSE06-D3(BJ)": 0.13, "rev-vdW-DF2": 0.33, "RPBE": 0.89}, "agreement": "The slab's 3 methods with dispersion agree on the sign, and span 0.20 eV, or 67% of r²SCAN+rVV10's value. RPBE, without dispersion, has the same sign as r²SCAN+rVV10.", "zero_point_term_to_add_eV": {"r²SCAN+rVV10": -0.03}}, {"quantity": "reverse barrier", "definition": "The energy of the saddle less that of the path's end.", "eV": {"r²SCAN+rVV10": 1.44, "HSE06-D3(BJ)": 1.5, "rev-vdW-DF2": 1.39, "RPBE": 1.38}, "agreement": "The slab's 3 methods with dispersion span 0.11 eV, or 8% of r²SCAN+rVV10's value.", "zero_point_term_to_add_eV": {"r²SCAN+rVV10": -0.1}}, {"quantity": "adsorption energy", "definition": "The energy of the path's start less that of the reactants apart. It's negative where the gas binds, before it reacts. Only places near the reacting sites were searched.", "eV": {"r²SCAN+rVV10": -0.73, "HSE06-D3(BJ)": -0.95, "rev-vdW-DF2": -0.65, "RPBE": -0.09}, "agreement": "The slab's 3 methods with dispersion agree on the sign, and span 0.30 eV, or 41% of r²SCAN+rVV10's value. RPBE, without dispersion, has the same sign as r²SCAN+rVV10.", "zero_point_term_to_add_eV": {"r²SCAN+rVV10": 0.06}}, {"quantity": "reaction energy", "definition": "The energy of the path's end less that of the reactants apart. It's negative where the step releases energy. The product is the minimum in which this path ends, and may not be the lowest.", "eV": {"r²SCAN+rVV10": -1.14, "HSE06-D3(BJ)": -1.36, "rev-vdW-DF2": -1.05, "RPBE": -0.49}, "agreement": "The slab's 3 methods with dispersion agree on the sign, and span 0.31 eV, or 27% of r²SCAN+rVV10's value. RPBE, without dispersion, has the same sign as r²SCAN+rVV10.", "zero_point_term_to_add_eV": {"r²SCAN+rVV10": 0.07}}, {"quantity": "reaction energy to the lowest product found", "definition": "The same equation's energy, to the lowest product of a separate search over sites and conformers, which a learned potential proposed and DFT relaxed. No path to that product was calculated. This case's series take this value. Its route or site, before it relaxed: SbH₂ goes to the Ga atom and H to the P atom. In it P2 is bonded to H74, Ga4, Ga14 and Ga5; Ga5 is bonded to P3, P17, P2 and Sb73; Sb73 is bonded to H75, H76 and Ga5; H74 is bonded to P2.", "eV": {"r²SCAN+rVV10": -1.27, "HSE06-D3(BJ)": -1.51, "rev-vdW-DF2": -1.18, "RPBE": -0.6}, "agreement": "The slab's 3 methods with dispersion agree on the sign, and span 0.33 eV, or 26% of r²SCAN+rVV10's value. RPBE, without dispersion, has the same sign as r²SCAN+rVV10."}], "rate_constants": {"about": "log₁₀ of rates in s⁻¹ over one saddle at one site, by harmonic transition-state theory. Each takes its method's energies, and r²SCAN+rVV10's quantum vibrations of the atoms that the zero-point terms cover, with those under 50 cm⁻¹ raised to that. The spread is that of the methods with dispersion. It isn't the whole error, since tunnelling, other paths, anharmonic motion and the other atoms' entropy are left out. None is given where a barrier is too low for the theory, or from a molecule that the method binds by under 3kT. They haven't been checked against measurements, and aren't rates of growth or etching.", "tables": [{"of": "From the gas over the saddle. It's for a free site and an ideal gas at 1 Torr, and holds while adsorbed molecules mostly desorb again. None is given where they would mostly fill the site.", "rates": [{"celsius": 400, "log10_per_second": {"r²SCAN+rVV10": 0.1, "HSE06-D3(BJ)": 1.4, "rev-vdW-DF2": -0.1, "RPBE": -4.3}, "spread_in_decades": 1.5}, {"celsius": 550, "log10_per_second": {"r²SCAN+rVV10": 0.7, "HSE06-D3(BJ)": 1.7, "rev-vdW-DF2": 0.5, "RPBE": -3.0}, "spread_in_decades": 1.2}, {"celsius": 700, "log10_per_second": {"r²SCAN+rVV10": 1.0, "HSE06-D3(BJ)": 1.9, "rev-vdW-DF2": 0.9, "RPBE": -2.0}, "spread_in_decades": 1.0}]}, {"of": "From the path's start over the saddle. The molecule can desorb instead, so this doesn't rank gases by how readily they react.", "rates": [{"celsius": 400, "log10_per_second": {"r²SCAN+rVV10": 5.7, "HSE06-D3(BJ)": 5.4, "rev-vdW-DF2": 6.1, "RPBE": null}, "spread_in_decades": 0.7}, {"celsius": 550, "log10_per_second": {"r²SCAN+rVV10": 7.1, "HSE06-D3(BJ)": 6.8, "rev-vdW-DF2": 7.4, "RPBE": null}, "spread_in_decades": 0.6}, {"celsius": 700, "log10_per_second": {"r²SCAN+rVV10": 8.0, "HSE06-D3(BJ)": 7.8, "rev-vdW-DF2": 8.3, "RPBE": null}, "spread_in_decades": 0.5}]}, {"of": "Backwards from the path's end over the saddle.", "rates": [{"celsius": 400, "log10_per_second": {"r²SCAN+rVV10": 2.8, "HSE06-D3(BJ)": 2.4, "rev-vdW-DF2": 3.2, "RPBE": 3.2}, "spread_in_decades": 0.8}, {"celsius": 550, "log10_per_second": {"r²SCAN+rVV10": 4.7, "HSE06-D3(BJ)": 4.3, "rev-vdW-DF2": 5.0, "RPBE": 5.0}, "spread_in_decades": 0.7}, {"celsius": 700, "log10_per_second": {"r²SCAN+rVV10": 6.0, "HSE06-D3(BJ)": 5.7, "rev-vdW-DF2": 6.3, "RPBE": 6.3}, "spread_in_decades": 0.6}]}]}, "notes": ["HSE06-D3(BJ)'s exact exchange is on VASP's coarser grid (PRECFOCK = Fast). "], "states": {"about": "All of these are r²SCAN+rVV10's, unless a key names another method. An atom's number is its place in the cell, and a bonded neighbour is any atom within about 1.3 times the sum of the covalent radii, which at a saddle can be a mere contact. Energies count from the surface before the step, with any arriving gas far away. An imaginary wavenumber is from DFT's curvature along a direction that the optimiser's model gave, so its size is roughly a lower limit. Stiff vibrations are the harmonic ones above 1300 cm⁻¹, of the atoms around the reacting bonds alone. A slab's gap and edges are those of the whole thin slab at its k-points, surface states and underside included, so they aren't the material's own. Those points omit Γ, so they can overstate even the slab's gap, and serve only to compare states. Where a molecule has no bound empty level, its LUMO is a state of its box. The dipole is the whole cell's, and is positive where its positive end is on top. Bader's charges are from VASP's smooth valence density, in basins that critic2 found, and in tests lay up to 0.23 e from those of our DFT code (about 6% of Si's, and 10% of H's). ", "in_order": [{"state": "the surface before the step", "is": "a minimum", "bonded_neighbours_Å": {"P2": "Ga5 2.31, Ga4 2.31, Ga14 2.37", "Ga5": "P2 2.31, P3 2.31, P17 2.32"}, "bader_charges_e": {"P2": -0.77, "Ga5": 0.8}, "gap_eV": {"r²SCAN+rVV10": 1.87, "HSE06-D3(BJ)": 2.34}, "band_edges_from_the_vacuum_eV": {"r²SCAN+rVV10": {"highest_filled": -5.79, "lowest_empty": -3.92}, "HSE06-D3(BJ)": {"highest_filled": -6.03, "lowest_empty": -3.69}}, "dipole_e_Å": -0.24}, {"state": "the arriving gas", "is": "a molecule of SbH₃", "lengths_Å": {"Sb73–H74": 1.72}, "stiff_vibrations_per_cm": [1964, 1965, 1966], "bonded_neighbours_Å": {"Sb73": "H75 1.72, H74 1.72, H76 1.72", "H74": "Sb73 1.72"}, "bader_charges_e": {"Sb73": 0.88, "H74": -0.29}, "homo_lumo_gap_eV": {"r²SCAN+rVV10": 6.01, "HSE06-D3(BJ)": 6.41}}, {"state": "the path's start", "is": "a minimum", "energy_eV": -0.73, "lengths_Å": {"Sb73–Ga5": 2.83, "H74–P2": 4.06, "Sb73–H74": 1.71}, "stiff_vibrations_per_cm": [1974, 2016, 2028], "bonded_neighbours_Å": {"P2": "Ga4 2.30, Ga5 2.35, Ga14 2.36", "Ga5": "P17 2.33, P2 2.35, P3 2.35, Sb73 2.83", "Sb73": "H75 1.70, H76 1.70, H74 1.71, Ga5 2.83", "H74": "Sb73 1.71"}, "bader_charges_e": {"P2": -0.79, "Ga5": 0.77, "Sb73": 0.93, "H74": -0.27, "sum over the atoms from the gas": 0.17}, "gap_eV": {"r²SCAN+rVV10": 1.91, "HSE06-D3(BJ)": 2.38}, "dipole_e_Å": 0.06}, {"state": "the saddle", "is": "a saddle", "energy_eV": 0.3, "lengths_Å": {"Sb73–Ga5": 2.69, "H74–P2": 1.78, "Sb73–H74": 1.96}, "angles_deg": {"H74–Sb73–Ga5": 72, "Sb73–H74–P2": 119}, "imaginary_wavenumber_per_cm": 803, "stiff_vibrations_per_cm": [1916, 2009], "bonded_neighbours_Å": {"P2": "H74 1.78, Ga4 2.31, Ga14 2.37, Ga5 2.40", "Ga5": "P17 2.32, P3 2.34, P2 2.40, Sb73 2.69", "Sb73": "H75 1.70, H76 1.71, H74 1.96, Ga5 2.69", "H74": "P2 1.78, Sb73 1.96"}, "bader_charges_e": {"P2": -0.73, "Ga5": 0.75, "Sb73": 0.57, "H74": -0.05, "sum over the atoms from the gas": 0.03}, "gap_eV": {"r²SCAN+rVV10": 1.89, "HSE06-D3(BJ)": 2.32}, "dipole_e_Å": -0.02}, {"state": "the path's end", "is": "a minimum", "energy_eV": -1.14, "lengths_Å": {"Sb73–Ga5": 2.65, "H74–P2": 1.42, "Sb73–H74": 3.93}, "stiff_vibrations_per_cm": [1927, 1960, 2390], "bonded_neighbours_Å": {"P2": "H74 1.42, Ga4 2.33, Ga14 2.36, Ga5 2.44", "Ga5": "P3 2.36, P17 2.39, P2 2.44, Sb73 2.65", "Sb73": "H76 1.71, H75 1.72, Ga5 2.65", "H74": "P2 1.42"}, "bader_charges_e": {"P2": -0.15, "Ga5": 0.67, "Sb73": 0.48, "H74": -0.42, "sum over the atoms from the gas": -0.51}, "gap_eV": {"r²SCAN+rVV10": 1.86, "HSE06-D3(BJ)": 2.33}, "dipole_e_Å": -0.23}]}, "structures": {"about": "Positions in Å of the reacting groups and the atoms that hold them, with the vacuum along +z. The slab is periodic in its plane, so two bonded atoms may be printed a cell apart. The minima and saddles are r²SCAN+rVV10's.", "the path's start": "P2 3.86 1.16 15.18; P3 7.69 1.13 15.16; Ga4 1.93 2.27 14.58; Ga5 5.78 2.43 14.74; Ga14 3.85 -0.02 13.13; P17 5.77 4.01 13.03; Sb73 6.13 3.91 17.11; H74 5.54 2.96 18.40; H75 5.65 5.41 17.75; H76 7.75 3.93 17.65", "the saddle": "P2 3.86 1.21 15.04; P3 7.69 1.13 15.15; Ga4 1.87 2.30 14.55; Ga5 5.84 2.53 14.80; Ga14 3.84 -0.11 13.07; P17 5.77 4.03 13.04; Sb73 5.11 3.09 17.33; H74 4.16 1.47 16.78; H75 3.83 4.21 17.34; H76 5.94 3.65 18.72", "the path's end": "P2 3.87 1.35 14.83; P3 7.70 1.11 15.18; Ga4 1.78 2.33 14.53; Ga5 5.92 2.66 15.11; Ga14 3.85 -0.12 12.98; P17 5.77 3.98 13.12; Sb73 5.49 3.56 17.56; H74 3.68 0.48 15.93; H75 3.87 3.97 17.15; H76 6.01 5.16 17.24"}, "run_times": ["relaxations with the learned potential PET-MAD and D3(BJ) (72 atoms): 32 s on 8 vCPUs (AMD EPYC).", "search for the step's paths with the learned potential PET-MAD and D3(BJ) (76 atoms): 1,911 s on 16 vCPUs (AMD EPYC).", "r²SCAN+rVV10 relaxation in VASP, with the learned potential PET-MAD choosing the steps, 7 runs (72 to 76 atoms): 424 to 2,004 s each on 32 vCPUs (AMD EPYC, Intel Xeon).", "r²SCAN+rVV10 single point in VASP, after a rough start in RPBE, 10 runs (72 to 76 atoms): 326 to 1,052 s each on 32 vCPUs (AMD EPYC, Intel Xeon).", "r²SCAN+rVV10 relaxation of a molecule in VASP, with the learned potential PET-MAD choosing the steps (4 atoms): 80 s on 8 vCPUs (AMD EPYC).", "r²SCAN+rVV10 single point of a molecule in VASP, after a rough start in RPBE (4 atoms): 142 s on 8 vCPUs (AMD EPYC).", "r²SCAN+rVV10 search for saddles and their ends in VASP, with the learned potential PET-MAD choosing the steps (76 atoms): 10,231 s on 32 vCPUs (AMD EPYC).", "rev-vdW-DF2 single point of a molecule in VASP, after a rough start in RPBE (4 atoms): 56 s on 8 vCPUs (Intel Xeon).", "RPBE single point of a molecule in VASP, after a rough start in RPBE (4 atoms): 19 s on 8 vCPUs (AMD EPYC).", "HSE06-D3(BJ) single point of a molecule in VASP, after a rough start in RPBE (4 atoms): 43 s on 8 vCPUs (Intel Xeon).", "rev-vdW-DF2 single point in VASP, after a rough start in RPBE, 5 runs (72 to 76 atoms): 251 to 641 s each on 32 vCPUs (AMD EPYC).", "RPBE single point in VASP, after a rough start in RPBE, 5 runs (72 to 76 atoms): 179 to 697 s each on 32 vCPUs (AMD EPYC, Intel Xeon).", "HSE06-D3(BJ) single point in VASP, after a rough start in RPBE, 5 runs (72 to 76 atoms): 1,718 to 10,095 s each on 32 vCPUs (AMD EPYC).", "r²SCAN+rVV10 force constants by finite differences in VASP, 4 runs (72 to 76 atoms): 6,144 to 13,090 s each on 32 vCPUs (AMD EPYC, Intel Xeon).", "r²SCAN+rVV10 force constants by finite differences in VASP (4 atoms): 841 s on 8 vCPUs (Intel Xeon).", "search for the lowest product with the learned potential PET-MAD and D3(BJ) (76 atoms): 172 s on 16 vCPUs (Intel Xeon)."]}